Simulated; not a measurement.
{"reaction": "PH2(NH2) → PH + NH3", "what": "Reductive elimination of H–NH2 from aminophosphine, in the gas", "ligands": {"NH2": "amido"}, "about": "Each species is calculated as one uncharged molecule in vacuum, in its lowest form found, whatever its form in a real solid, liquid or vapour. Molecules are chosen to fill series, and some have never been made.", "series": ["Reductive elimination of H–NH2 from MH2(NH2), in the gas", "Reductive elimination of H–X from PH2X, in the gas"], "method": {"program": "The DFT code, in Gaussian basis sets, with all electrons and scalar relativity (X2C).", "structures": "Shapes, conformers and spins were searched with the learned potential OrbMol-v2. The lowest few of each spin were then relaxed in PBE0-D3(BJ), which also gave the harmonic vibrations. That used x2c-TZVPPall on C and H, and the energies' basis on other atoms.", "energies": "Single points on those structures, each with a search for lower electronic states, in x2c-TZVPPall (quadruple zeta from K on) with added diffuse functions, and with no counterpoise correction. Open shells are unrestricted, and so is a singlet where that lowers it. Each species has the spin that is lowest in ωB97M-V, which is the main method. ωB97M(2) is a double hybrid.", "CCSD(T)": "On restricted Hartree–Fock orbitals, in x2c-TZVPPall, plus MP2's change on going to x2c-QZVPPall with added diffuse functions. Hf to Hg instead have cc-pwCVTZ-PP and cc-pwCVQZ-PP, with core potentials. The valence is correlated, with any shells just under it, and the rest is frozen. It isn't extrapolated to a complete basis.", "thermal_terms": "An ideal gas at 1 bar, of rigid rotors with PBE0-D3(BJ)'s unscaled harmonic vibrations. The entropy of modes under about 100 cm⁻¹ is damped by Grimme's formula. Only one conformer counts, so entropies and free energies of floppy molecules are rough. All the methods share these terms, and the spin–orbit shift.", "charges_and_bond_orders": "Intrinsic charges and spin populations come from the DFT code's own form of intrinsic atomic orbitals, and bond orders are Wiberg–Mayer indices in similar orbitals.", "spin_orbit_coupling": "Only degenerate radicals' first-order lowering is counted, from their PBE0 orbitals, or for a free atom from the DFT code's built-in PBE atom."}, "check_against_measurements": "This reaction counts as unchecked, as the check had too few cases like it. On 16 measured enthalpies of reductive elimination (of H2, CH4, SiH4 or a halogen, mostly from groups 13 and 14), ωB97M-V is off by a mean of 11 kJ/mol (3.7%), and passes the marks that were set beforehand.", "check_of_the_search": "Of 139 random reactions that were searched again, with 2.5 times the effort and other random starts, 0 of 263 species and 2 of 32 saddles came out over 4 kJ/mol lower. The largest fall in a barrier was 41 kJ/mol (13%). The reaction enthalpies moved by a mean of 0.1 kJ/mol (0.04%). That leaves out 1 whose repeat hadn't ended.", "products_less_reactants": {"enthalpy_at_298_K_kJ_per_mol": {"ωB97M-V": 202.8, "PBE0-D3(BJ)": 191.7, "r²SCAN-D4": 185.1, "ωB97M(2)": 195.1, "CCSD(T)": 184.1}, "agreement": "The 5 values agree on its sign. They span 19 kJ/mol, or 9% of ωB97M-V's.", "its_parts_kJ_per_mol": {"ωB97M-V electronic energy": 206.7, "spin–orbit shift": 0.0, "PBE0-D3(BJ) zero-point energy": -10.4, "heating to 298 K": 6.6}, "PBE0-D3(BJ)_entropy_at_298_K_J_per_mol_K": 129, "ωB97M-V_Gibbs_energy_at_1_bar_kJ_per_mol": {"298 K": 164, "500 K": 138, "700 K": 112}, "D3(BJ)_dispersion's_part_of_PBE0's_value_kJ_per_mol": 4.3}, "barrier": {"path": "One step, in the reactant's spin, in which a hydrogen moves from the centre to the ligand, which leaves. No other mechanism was searched, and one may be faster. No saddle in the product's spin was searched, nor the crossing to it, so the real rate may be higher or lower by powers of ten.", "search": "It's the lowest found in 16 tries with the learned potential OrbMol-v2, refined in PBE0-D3(BJ). It was followed downhill to both sides in PBE0-D3(BJ) too.", "check_against_measurements": "This reaction counts as unchecked, as the check had too few cases like it. A check on 9 measured activation energies (of β-hydride elimination from alkyls of B, Al and Ga, and of the decay of SiH4, Si2H6 and GeH4) missed its marks, as only 5 gave a saddle in PBE0. With ωB97M-V added for such saddles, 9 of the same cases give one, and ωB97M-V is off by a mean of 10 kJ/mol (6.3%), and most on Si2H6, whose saddle lies under its products. Its changes between like molecules are 83% off, and too few are clear for a verdict.", "notes": ["The saddle is a singlet, and leads to products of that spin or to their complex. Reaching the triplet product needs a change of spin, and a saddle in that spin may lie lower."], "from_the_separate_reactants_to_the_saddle_without_tunnelling": {"enthalpy_at_298_K_kJ_per_mol": {"ωB97M-V": 241.8, "PBE0-D3(BJ)": 232.8, "r²SCAN-D4": 228.6, "ωB97M(2)": 245.1, "CCSD(T)": 242.7}, "agreement": "The 5 values agree on its sign. They span 16 kJ/mol, or 7% of ωB97M-V's.", "its_parts_kJ_per_mol": {"ωB97M-V electronic energy": 251.2, "spin–orbit shift": 0.0, "PBE0-D3(BJ) zero-point energy": -9.4, "heating to 298 K": 0.0}, "PBE0-D3(BJ)_entropy_at_298_K_J_per_mol_K": 1, "ωB97M-V_Gibbs_energy_at_1_bar_kJ_per_mol": {"298 K": 241, "500 K": 241, "700 K": 241}, "D3(BJ)_dispersion's_part_of_PBE0's_value_kJ_per_mol": -0.1}, "saddle_in_PBE0-D3(BJ)": {"imaginary_wavenumber_cm⁻¹": 1585, "breaking": [{"bond": "P–H", "length_Å": 1.591, "order": 0.54}, {"bond": "P–N", "length_Å": 1.923, "order": 0.91}], "forming": [{"bond": "N–H", "length_Å": 1.276, "order": 0.39}], "moving_hydrogen's_intrinsic_charge_e": 0.26, "centre's_intrinsic_charge_e": -0.12, "atoms_Å": "P 0.000 0.000 0.000; H 0.992 1.178 -0.400; H -1.019 0.818 -0.559; N 0.804 1.550 0.806; H 0.165 2.220 1.209; H 1.531 1.273 1.447"}}, "rates": {"method": "Transition-state theory for this one path, with no tunnelling or recrossing. It's capped where the step or its reverse would outrun the collisions of hard spheres 5 Å across. No saddle in the product's spin was searched, nor the crossing to it, so the real rate may be higher or lower by powers of ten. It's the forward rate alone, in the high-pressure limit, so a small molecule at a reactor's pressure can be far slower, and a surface far faster. The rates aren't checked against measurements, and an error of 10 kJ/mol changes one 8-fold at 300 °C. The methods share their entropies, whose error can be tenfold too, and isn't in the spread.", "200 °C": {"log10_of_the_rate_per_s": {"ωB97M-V": -13.6, "PBE0-D3(BJ)": -12.6, "r²SCAN-D4": -12.2, "ωB97M(2)": -14.0, "CCSD(T)": -13.7}, "spread_across_methods_in_powers_of_ten": 1.8, "in_ωB97M-V": {"set_by": "the saddle", "ΔH_kJ_per_mol": 241, "log10_of_the_prefactor_of_exp(−ΔH/RT)_per_s": 13.0}}, "300 °C": {"log10_of_the_rate_per_s": {"ωB97M-V": -8.9, "PBE0-D3(BJ)": -8.1, "r²SCAN-D4": -7.7, "ωB97M(2)": -9.2, "CCSD(T)": -9.0}, "spread_across_methods_in_powers_of_ten": 1.5, "in_ωB97M-V": {"set_by": "the saddle", "ΔH_kJ_per_mol": 241, "log10_of_the_prefactor_of_exp(−ΔH/RT)_per_s": 13.1}}, "400 °C": {"log10_of_the_rate_per_s": {"ωB97M-V": -5.6, "PBE0-D3(BJ)": -4.9, "r²SCAN-D4": -4.5, "ωB97M(2)": -5.8, "CCSD(T)": -5.6}, "spread_across_methods_in_powers_of_ten": 1.3, "in_ωB97M-V": {"set_by": "the saddle", "ΔH_kJ_per_mol": 241, "log10_of_the_prefactor_of_exp(−ΔH/RT)_per_s": 13.1}}}, "species": [{"species": "PH2(NH2)", "name": "aminophosphine", "formula": "H4NP", "spin": "singlet", "starts_relaxed": {"by the learned potential": 24, "by DFT, until clearly higher": 3}, "in_PBE0-D3(BJ)": {"bonds_to_the_centre": [{"ligand": "H", "count": 1, "distances_Å": {"P–H": 1.429}, "bond_order": 0.94, "relaxed_force_constant_N_per_m": 306, "ligand's_intrinsic_charge_e": -0.05}, {"ligand": "H", "count": 1, "distances_Å": {"P–H": 1.419}, "bond_order": 0.96, "relaxed_force_constant_N_per_m": 326, "ligand's_intrinsic_charge_e": -0.02}, {"ligand": "NH2", "count": 1, "distances_Å": {"P–N": 1.703}, "bond_order": 0.98, "relaxed_force_constant_N_per_m": 339, "ligand's_intrinsic_charge_e": -0.28}], "angles_degrees": {"H–P–H": [93], "H–P–N": [99, 104]}, "centre's_charge_e": {"intrinsic": 0.36, "Bader": 1.76}, "dipole_moment_D": 1.6, "highest_filled_level_eV": -7.28, "orbital_gap_eV": 6.81, "zero_point_energy_kJ_per_mol": 115.2, "entropy_at_298_K_J_per_mol_K": 259, "strongest_harmonic_infrared_bands_[cm⁻¹,km/mol]": [[473, 165], [1070, 35], [2327, 118], [2389, 77], [3698, 37]], "atoms_Å": "P 0.000 0.000 0.000; H 1.189 -0.262 -0.748; H -0.526 0.844 -1.013; N 0.485 1.194 1.113; H 0.613 0.856 2.052; H 1.197 1.861 0.861"}}, {"species": "PH", "name": "phosphorus monohydride", "formula": "HP", "spin": "triplet", "⟨S²⟩_in_ωB97M-V": 2.004, "spins_tried": ["singlet", "triplet"], "starts_relaxed": {"by the learned potential": 18, "by DFT, until clearly higher": 2}, "in_PBE0-D3(BJ)": {"bonds_to_the_centre": [{"ligand": "H", "count": 1, "distances_Å": {"P–H": 1.427}, "bond_order": 1.0, "relaxed_force_constant_N_per_m": 323, "ligand's_intrinsic_charge_e": 0.02}], "centre's_charge_e": {"intrinsic": -0.02, "Bader": 0.52}, "centre's_intrinsic_spin_population": 2.04, "dipole_moment_D": 0.44, "highest_filled_level_eV": -7.4, "orbital_gap_eV": 4.52, "zero_point_energy_kJ_per_mol": 14.2, "entropy_at_298_K_J_per_mol_K": 196, "strongest_harmonic_infrared_bands_[cm⁻¹,km/mol]": [[2372, 63]], "atoms_Å": "P 0.000 0.000 0.000; H -0.622 0.498 1.184"}}, {"species": "NH3", "name": "ammonia", "formula": "H3N", "smiles": "N", "spin": "singlet"}], "run_times": ["search over shapes, conformers and spins, with the learned potential OrbMol-v2, 3 runs (2 to 6 atoms): 11 to 26 s each on 4 vCPUs (AMD EPYC).", "PBE0-D3(BJ) relaxations and vibrations, in the DFT code, 3 runs (2 to 6 atoms): 7 to 21 s each on 4 vCPUs (AMD EPYC).", "single points in four functionals, with PBE0's charges and bond orders, in the DFT code, 4 runs (2 to 6 atoms): 8 to 36 s each on 4 vCPUs (AMD EPYC).", "CCSD(T) in a triple-zeta basis, and MP2 in a quadruple-zeta one, in the DFT code, 4 runs (2 to 6 atoms): 3 to 9 s each on 4 vCPUs (AMD EPYC).", "search for the saddle point, with the learned potential OrbMol-v2 (6 atoms): 53 s on 4 vCPUs (AMD EPYC).", "PBE0-D3(BJ) saddle search and vibrations, in the DFT code (6 atoms): 44 s on 4 vCPUs (AMD EPYC)."]}